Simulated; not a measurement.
{"series": "Loss of an alkene from OEt in Sn(OEt)Z3, in the gas", "what_changes": "the ligand Z, which stays", "about": "These values are gathered from the members' own records, and the series may have further members that aren't given here. A pair of members is compared in the methods that have both. The methods disagree on it if two put it in opposite orders, each by more than any stated margin, and it's otherwise too close to tell if one is within that margin. Signs are counted likewise. A percentage is null where the mean size is within the margin. Agreement between methods doesn't show that they're right.", "quantities": [{"quantity": "the reaction's enthalpy at 298 K, in kJ/mol", "methods_and_checks": ["Single points, in Gaussian bases, on PBE0-D3(BJ) structures, with shared vibrational and spin–orbit terms. CCSD(T) is in a triple-zeta basis, with MP2's correction to quadruple zeta. A member may never have been made. The check that follows covers only the members that are marked as within it. On 16 measured enthalpies of reductive elimination (of H2, CH4, SiH4 or a halogen, mostly from groups 13 and 14), ωB97M-V is off by a mean of 11 kJ/mol (3.7%), and passes the marks that were set beforehand."], "members": [{"member": "SnH3(OEt) (Z = H)", "ωB97M-V": 54.6, "PBE0-D3(BJ)": 67.3, "r²SCAN-D4": 61.4, "ωB97M(2)": 56.6, "CCSD(T)": 50.9}, {"member": "SnMe3(OEt) (Z = Me)", "ωB97M-V": 54.7, "PBE0-D3(BJ)": 67.4, "r²SCAN-D4": 61.1, "ωB97M(2)": 56.3, "CCSD(T)": 51.1}, {"member": "SnCl3(OEt) (Z = Cl)", "ωB97M-V": 59.2, "PBE0-D3(BJ)": 71.6, "r²SCAN-D4": 65.7, "ωB97M(2)": 61.0, "CCSD(T)": 55.8}, {"member": "Sn(OEt)4 (Z = OEt, ethoxo)", "ωB97M-V": 57.6, "PBE0-D3(BJ)": 69.3, "r²SCAN-D4": 64.1, "ωB97M(2)": 58.7, "CCSD(T)": 53.4}], "agreement": {"margin": 4.0, "all methods": {"on_each_member's_sign": {"agree": 4, "disagree": 0}, "on_each_pair's_order": {"agree": 2, "disagree": 0, "too_close_to_tell": 4}}, "PBE0-D3(BJ) against ωB97M-V": {"on_each_member's_sign": {"agree": 4, "disagree": 0}, "on_each_pair's_order": {"agree": 2, "disagree": 0, "too_close_to_tell": 4}, "mean_difference": 12.4, "mean_absolute_difference_as_percent_of_the_mean_size": 21.9, "mean_absolute_difference_in_changes_between_members_as_percent_of_their_mean_size": null}, "r²SCAN-D4 against ωB97M-V": {"on_each_member's_sign": {"agree": 4, "disagree": 0}, "on_each_pair's_order": {"agree": 2, "disagree": 0, "too_close_to_tell": 4}, "mean_difference": 6.55, "mean_absolute_difference_as_percent_of_the_mean_size": 11.6, "mean_absolute_difference_in_changes_between_members_as_percent_of_their_mean_size": null}, "ωB97M(2) against ωB97M-V": {"on_each_member's_sign": {"agree": 4, "disagree": 0}, "on_each_pair's_order": {"agree": 2, "disagree": 0, "too_close_to_tell": 4}, "mean_difference": 1.62, "mean_absolute_difference_as_percent_of_the_mean_size": 2.9, "mean_absolute_difference_in_changes_between_members_as_percent_of_their_mean_size": null}, "CCSD(T) against ωB97M-V": {"on_each_member's_sign": {"agree": 4, "disagree": 0}, "on_each_pair's_order": {"agree": 2, "disagree": 0, "too_close_to_tell": 4}, "mean_difference": -3.73, "mean_absolute_difference_as_percent_of_the_mean_size": 6.6, "mean_absolute_difference_in_changes_between_members_as_percent_of_their_mean_size": null}}}, {"quantity": "the saddle point's enthalpy over the separate reactants at 298 K, in kJ/mol", "methods_and_checks": ["Single points, in Gaussian bases, on PBE0-D3(BJ) structures, with shared vibrational and spin–orbit terms. CCSD(T) is in a triple-zeta basis, with MP2's correction to quadruple zeta. A member may never have been made. The check that follows covers only the members that are marked as within it. A check on 9 measured activation energies (of β-hydride elimination from alkyls of B, Al and Ga, and of the decay of SiH4, Si2H6 and GeH4) missed its marks, as only 5 gave a saddle in PBE0. With ωB97M-V added for such saddles, 9 of the same cases give one, and ωB97M-V is off by a mean of 10 kJ/mol (6.3%), and most on Si2H6, whose saddle lies under its products. Its changes between like molecules are 83% off, and too few are clear for a verdict."], "members": [{"member": "SnH3(OEt) (Z = H)", "ωB97M-V": 255.5, "PBE0-D3(BJ)": 248.1, "r²SCAN-D4": 237.4, "ωB97M(2)": 257.1, "CCSD(T)": 257.9}, {"member": "SnMe3(OEt) (Z = Me)", "ωB97M-V": 254.2, "PBE0-D3(BJ)": 248.6, "r²SCAN-D4": 240.6, "ωB97M(2)": 256.2, "CCSD(T)": 256.9}, {"member": "SnCl3(OEt) (Z = Cl)", "ωB97M-V": 244.1, "PBE0-D3(BJ)": 237.7, "r²SCAN-D4": 221.5, "ωB97M(2)": 242.3, "CCSD(T)": 245.3}, {"member": "Sn(OEt)4 (Z = OEt, ethoxo)", "ωB97M-V": 253.1, "PBE0-D3(BJ)": 247.3, "r²SCAN-D4": 233.3, "ωB97M(2)": 251.4, "CCSD(T)": 253.7}], "agreement": {"margin": 4.0, "all methods": {"on_each_member's_sign": {"agree": 4, "disagree": 0}, "on_each_pair's_order": {"agree": 3, "disagree": 0, "too_close_to_tell": 3}}, "PBE0-D3(BJ) against ωB97M-V": {"on_each_member's_sign": {"agree": 4, "disagree": 0}, "on_each_pair's_order": {"agree": 3, "disagree": 0, "too_close_to_tell": 3}, "mean_difference": -6.3, "mean_absolute_difference_as_percent_of_the_mean_size": 2.5, "mean_absolute_difference_in_changes_between_members_as_percent_of_their_mean_size": 17.0}, "r²SCAN-D4 against ωB97M-V": {"on_each_member's_sign": {"agree": 4, "disagree": 0}, "on_each_pair's_order": {"agree": 3, "disagree": 0, "too_close_to_tell": 3}, "mean_difference": -18.5, "mean_absolute_difference_as_percent_of_the_mean_size": 7.4, "mean_absolute_difference_in_changes_between_members_as_percent_of_their_mean_size": 81.3}, "ωB97M(2) against ωB97M-V": {"on_each_member's_sign": {"agree": 4, "disagree": 0}, "on_each_pair's_order": {"agree": 3, "disagree": 0, "too_close_to_tell": 3}, "mean_difference": 0.025, "mean_absolute_difference_as_percent_of_the_mean_size": 0.7, "mean_absolute_difference_in_changes_between_members_as_percent_of_their_mean_size": 41.6}, "CCSD(T) against ωB97M-V": {"on_each_member's_sign": {"agree": 4, "disagree": 0}, "on_each_pair's_order": {"agree": 3, "disagree": 0, "too_close_to_tell": 3}, "mean_difference": 1.72, "mean_absolute_difference_as_percent_of_the_mean_size": 0.7, "mean_absolute_difference_in_changes_between_members_as_percent_of_their_mean_size": 21.2}}}]}